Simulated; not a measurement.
{"formula": "Zr3Zn4", "space_group": "I4/mmm", "property": "electric field gradients and quadrupole couplings", "method": {"name": "r²SCAN", "program": "dft", "known_error": "In our tests on 74 crystals, 83 quadrupole couplings of various elements lay typically 10% from the measured ones, and within 25% four times in five, though small ones can be far off."}, "notes": ["The gradients are for atoms at rest. Vzz is the tensor's principal value of largest size. A coupling is the size of eQVzz/h, for the isotope's tabulated quadrupole moment Q (Stone, IAEA, INDC(NDS)-0833, 2021). A site's number counts its element's sites in the structure's order."], "caution": "Some of these results are doubtful; see the notes after them.", "values": {"sites": {"Zr1": {"Vzz_1e21_V_per_m2": 2.0, "asymmetry": 0.0, "isotope": "91Zr", "quadrupole_coupling_size_MHz": 8.52, "highest_NQR_line_MHz": 2.56}, "Zr2": {"Vzz_1e21_V_per_m2": -2.87, "asymmetry": 0.0, "isotope": "91Zr", "quadrupole_coupling_size_MHz": 12.2, "highest_NQR_line_MHz": 3.66}, "Zn1": {"Vzz_1e21_V_per_m2": -3.17, "asymmetry": 0.0, "Vzz_axis": "along c", "isotope": "67Zn", "quadrupole_coupling_size_MHz": 9.34, "highest_NQR_line_MHz": 2.8}, "Zn2": {"Vzz_1e21_V_per_m2": -2.11, "asymmetry": 0.0, "Vzz_axis": "along c", "isotope": "67Zn", "quadrupole_coupling_size_MHz": 6.21, "highest_NQR_line_MHz": 1.86}}}, "structure": {"cell": {"a": 3.051, "c": 26.763}, "sites": [["Zr", "2a", 0, 0, 0], ["Zr", "4e", 0, 0, 0.2939], ["Zn", "4e", 0, 0, 0.1289], ["Zn", "4e", 0, 0, 0.4264]], "relaxed_in": "r²SCAN", "starting_structure": "a calculated one from the Alexandria database"}, "ground_state": {"method": "r²SCAN", "program": "dft", "energy_above_hull_meV_per_atom": 133, "magnetic_order": "none"}, "notes_on_the_results": {"notes": ["At Zr1 and Zr2, a coarser mesh of k-points may change the gradient by up to a quarter, or by 0.04 × 10²¹ V/m² where it is small."]}, "run_times": {"this_property": ["r²SCAN single point with electric field gradients (7 atoms, 3,136 k-points): 20 s on 16 vCPUs (Intel Xeon).", "r²SCAN single point with electric field gradients (7 atoms, 2,048 k-points): 52 s on 4 vCPUs (Intel Xeon).", "Together these used 8.8 vCPU-minutes."]}}